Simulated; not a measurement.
{"formula": "Mg2PdGa3", "space_group": "Pmm2", "property": "relaxed structure and formation energy", "method": {"name": "r²SCAN", "program": "dft", "known_error": "On alloys and other crystals with few anions or none in our tests, it missed measured formation enthalpies by 0.05 eV per atom and volumes by 1.5% on average. Its competing phases and elements may have used any of our builds. Put on one zero, their energies agreed within 0.13 meV per atom in nine of ten, but about one magnetic run in fifty ended in another state."}, "notes": ["A learned potential took the relaxation's first steps, and DFT finished it. No distortion of lower symmetry was looked for, except any that an order of spins or orbitals brings, so the crystal may be unstable against one.", "The hull is built from a list of measured and predicted phases of these elements, in the same method. Most of those were relaxed by a learned potential and then loosely by DFT, which in a few left the potential's cell as it was.", "In our tests the cohesive energies of 22 transition metals missed by 0.4 eV per atom on average, and a compound carries its elements' errors in proportion.", "The states at the Fermi level are averaged over about 0.1 eV.", "A label such as Mg1 counts that element's sites, in the structure's order.", "The formation energy is relative to hcp Mg, fcc Pd (ferromagnetic in r²SCAN, unlike the real metal; the moments lower that metal by about 10 meV per Pd atom) and α-Ga."], "values": {"formation_energy_eV_per_atom": -0.336, "energy_above_hull_meV_per_atom": 50, "cohesive_energy_eV_per_atom": 3.01, "band_gap_eV": 0.0, "states_at_fermi_level_per_eV_per_atom": 0.3, "unenhanced_sommerfeld_coefficient_mJ_per_K2_per_mol_of_atoms": 0.71, "density_g_per_cm3": 5.79, "volume_Å3_per_atom": 17.42, "magnetic_order": "none", "dimensions_of_bonding": 3, "is_polar": true, "nearest_neighbours_Å": {"Pd–Ga": 2.5, "Ga–Ga": 2.51, "Mg–Pd": 2.84, "Mg–Ga": 2.86}, "neighbours": {"Mg1": "2 Pd at 2.84 Å, 10 Ga (4 at 2.90, 4 at 3.05 and 2 at 3.14 Å) and 2 Mg at 3.18 Å", "Mg2": "8 Ga (2 at 2.86, 4 at 3.03 and 2 at 3.12 Å), 4 Pd at 2.91 Å and 2 Mg at 3.18 Å", "Pd": "3 Ga (1 at 2.50 and 2 at 2.52 Å), 6 Mg (2 at 2.84 and 4 at 2.91 Å) and 2 Pd at 3.18 Å", "Ga1": "1 Pd at 2.50 Å, 4 Ga (2 at 2.52 and 2 at 3.18 Å) and 6 Mg (4 at 3.03 and 2 at 3.14 Å)", "Ga2": "3 Ga (1 at 2.51 and 2 at 3.18 Å), 2 Pd at 2.52 Å and 6 Mg (2 at 2.86 and 4 at 2.90 Å)", "Ga3": "5 Ga (1 at 2.51, 2 at 2.52 and 2 at 3.18 Å) and 6 Mg (4 at 3.05 and 2 at 3.12 Å)"}, "lowest_mixture_of_other_formulas": [{"formula": "Mg2Pd2Ga3", "space_group": "C2/m", "share_of_atoms": 0.583, "formation_energy_eV_per_atom": -0.54, "structure_is_from": "Alexandria"}, {"formula": "MgGa2", "space_group": "P6_3/mmc", "share_of_atoms": 0.25, "formation_energy_eV_per_atom": -0.149, "structure_is_from": "the Materials Project"}, {"formula": "MgGa", "space_group": "Cmcm", "share_of_atoms": 0.167, "formation_energy_eV_per_atom": -0.173, "structure_is_by_analogy": true}], "energy_above_that_mixture_meV_per_atom": 45}, "structure": {"cell": {"a": 3.182, "b": 4.341, "c": 7.568}, "sites": [["Mg", "1a", 0, 0, 0], ["Mg", "1b", 0, 0.5, 0.4568], ["Pd", "1c", 0.5, 0, 0.3112], ["Ga", "1c", 0.5, 0, 0.6421], ["Ga", "1d", 0.5, 0.5, 0.1429], ["Ga", "1d", 0.5, 0.5, 0.8113]], "relaxed_in": "r²SCAN", "before_relaxation": {"source": "a calculated one from the Alexandria database", "space_group": "Pmm2", "cell": {"a": 3.146, "b": 4.47, "c": 7.613}, "sites": [["Mg", "1a", 0, 0, 0], ["Mg", "1b", 0, 0.5, 0.4602], ["Pd", "1c", 0.5, 0, 0.3114], ["Ga", "1c", 0.5, 0, 0.645], ["Ga", "1d", 0.5, 0.5, 0.1453], ["Ga", "1d", 0.5, 0.5, 0.8092]]}}, "notes_on_the_results": {"notes": ["The crystal lies 50 meV per atom above another structure of this formula, one from Alexandria in space group P6_3/mmc. That structure has a formation energy of −0.386 eV per atom and 16.8 Å³ per atom, and is listed with 12 atoms in its primitive cell. On its own mesh of k-points, that structure's gap is zero in r²SCAN.", "No moments survive from a start with parallel spins."]}, "run_times": {"relaxation_and_ground_state": ["The learned potential PET-MAD, first guess at the structure, which DFT may not use (6 atoms): 8 s on 4 vCPUs (AMD EPYC).", "r²SCAN single point, 4 runs (6 atoms): from 14 s (288 k-points, light settings) to 26 s (840 k-points) on 4 vCPUs (Intel Xeon), summing to 78 s.", "r²SCAN relaxation (6 atoms, 378 k-points, 5 steps): 24 s on 4 vCPUs (Intel Xeon).", "r²SCAN relaxation (6 atoms, 840 k-points, 6 steps): 20 s on 16 vCPUs (Intel Xeon).", "r²SCAN single point with band energies (6 atoms, 432 k-points, bands at 366 k-points): 7 s on 16 vCPUs (Intel Xeon).", "Together these used 15 vCPU-minutes."]}}